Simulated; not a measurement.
{"formula": "Sr2CaO3", "space_group": "P-3m1", "property": "dielectric response", "method": {"name": "r²SCAN perturbation theory, at 0 K", "program": "dft", "known_error": "In our tests against measurements, in r²SCAN, electronic permittivities of main-group and closed-shell compounds were typically 4% too high (65 crystals), and static ones under 20 were 4% off (85, mostly measured at room temperature)."}, "notes": ["The indices and the reflectance, at normal incidence, hold well below the gap and above the vibrations, and the polarisability is by Clausius and Mossotti's relation. A single permittivity is a mean over directions, and the single index and the reflectance follow from the mean electronic permittivity. The principal indices are listed lowest first, and the birefringence is their spread.", "Tensors have x along a and y in the plane of a and b, and a Born tensor is that of the atom at its site's listed position, with a row for each direction of the field. An element's sites are numbered in the structure's order.", "The listed frequencies are harmonic, at Γ and transverse, with each degenerate set given once. Stability away from Γ wasn't calculated.", "The remaining notes are on the crystal's structure and ground state.", "The gap in r²SCAN is typically 20 to 30% too narrow, by our tests."], "values": {"static_permittivity": 16.4, "electronic_permittivity": 3.53, "ionic_permittivity": 12.8, "refractive_index": 1.88, "principal_refractive_indices": [1.88, 1.88, 1.88], "birefringence": 0.001, "reflectance_below_the_gap": 0.093, "electronic_polarisability_Å3_per_formula_unit": 10.5, "static_permittivity_tensor": [[16.4, 0, 0], [0, 16.4, 0], [0, 0, 16.2]], "electronic_permittivity_tensor": [[3.53, 0, 0], [0, 3.53, 0], [0, 0, 3.54]], "born_charges_e": [{"site": "Sr", "mean": 2.42, "tensor": [[2.41, 0, 0], [0, 2.41, 0], [0, 0, 2.45]]}, {"site": "Ca", "mean": 2.33, "tensor": [[2.35, 0, 0], [0, 2.35, 0], [0, 0, 2.3]]}, {"site": "O1", "mean": -2.42, "tensor": [[-2.41, 0, 0], [0, -2.41, 0], [0, 0, -2.45]]}, {"site": "O2", "mean": -2.38, "tensor": [[-2.38, 0, 0], [0, -2.38, 0], [0, 0, -2.37]]}], "infrared_active_frequencies_cm-1": [128, 223, 231, 268, 273, 477], "permittivity_that_each_adds": [0.0, 3.28, 8.61, 0.93, 0.0, 0.0], "other_optical_frequencies_cm-1": [100, 200, 272, 460], "highest_polar_longitudinal_frequency_cm-1": 505}, "structure": {"cell": {"a": 3.561, "c": 8.746}, "sites": [["Sr", "2d", "1/3", "2/3", 0.327], ["Ca", "1a", 0, 0, 0], ["O", "1b", 0, 0, 0.5], ["O", "2d", "1/3", "2/3", 0.8459]], "relaxed_in": "r²SCAN", "starting_structure": "a calculated one from the Open Quantum Materials Database"}, "ground_state": {"method": "r²SCAN", "program": "dft", "energy_above_hull_meV_per_atom": 25, "magnetic_order": "none"}, "notes_on_the_results": {"notes": ["Of the 12.8 that the ions add to the mean permittivity, 8.61 comes from the vibration at 231 cm⁻¹ (kinetic energy 80% O and 10% Ca) and 3.28 from that at 223 cm⁻¹ (70% O and 27% Sr). The polar vibrations' mean frequency, weighted by what each adds and taken over inverse squares, is 231 cm⁻¹.", "The lowest optical vibration's kinetic energy is 97% Sr, and the highest one's 85% O and 13% Ca.", "The structure's symmetry forbids piezoelectricity."]}, "run_times": {"this_property": ["r²SCAN DFPT Γ-point phonons, permittivity and Born charges with their ground state (6 atoms, 144 k-points, further k-points of its own for the field's response): 26 s on 4 vCPUs (AMD EPYC)."]}}